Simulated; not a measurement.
{"formula": "Zr4CoP", "space_group": "P4/mcc", "property": "phonon-limited electrical resistivity", "method": {"name": "An attempt at harmonic phonons and their coupling to each spin's electrons by linear response in PBEsol, without spin–orbit coupling", "program": "dft", "known_error": "It leaves out magnons and disorder of the spins, and in our tests it gave 0.24 to 0.79 times the measured resistivities of seven magnets that are ordered at 300 K, and Fe's current a polarisation of 21%, against 77% measured in a film (arXiv:2412.20531)."}, "notes": ["It's in PBEsol since we don't run r²SCAN's linear response on magnets.", "The remaining notes are on the crystal's structure and ground state.", "r²SCAN puts the magnetic metals Cr, Fe and Co too low in energy beside many of their compounds, so one that has been made can seem unstable, most of all where that element is among its competing phases."], "caution": "The crystal's structure or ground state is in some doubt; see the notes after the results.", "values": {"resistivity_300K_microohm_cm": null}, "structure": {"cell": {"a": 6.387, "c": 5.46}, "sites": [["Zr", "8m", 0.1592, 0.3307, 0], ["Co", "2a", 0, 0, 0.25], ["P", "2c", 0.5, 0.5, 0.25]], "relaxed_in": "r²SCAN", "starting_structure": "a calculated one from the Materials Project"}, "ground_state": {"method": "r²SCAN", "program": "dft", "energy_above_hull_meV_per_atom": 117, "magnetic_order": "ferrimagnetic", "kind_of_order_is_decided_in_this_method": false}, "notes_on_the_results": {"notes": ["No value is given. PBEsol loses its moments, so the response would be of another state than the ground state's. Either state may be the real one.", "The remaining notes are on the crystal's structure and ground state.", "The magnetic order is undecided, since the lowest states are too close to rank with confidence. DFT often gives a metal weak moments that the real one lacks, so this one's may not be real."]}, "run_times": {"this_property": ["PBEsol single point, 3 runs (12 atoms): from 21 s (384 k-points) to 42 s (384 k-points, spin-polarised) on 4 vCPUs, summing to 87 s.", "PBEsol relaxation (12 atoms, 160 k-points, 5 steps): 33 s on 4 vCPUs (AMD EPYC).", "Together these used 8.0 vCPU-minutes."]}}